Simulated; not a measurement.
{"formula": "Cs3CeAc3S8", "space_group": "R-3m", "property": "band gap", "method": {"name": "HSE06, without phonons or spin–orbit coupling, but for the values that name the coupling", "program": "dft", "known_error": "In our three tests on gaps that end in an empty f level, HSE06 without spin–orbit coupling lay 0 to 1.1 eV above the measured optical gap."}, "notes": ["The change that spin–orbit coupling makes to the gap is from HSE06 made self-consistent with it.", "Coordinates of k are in the reciprocal axes of the conventional cell.", "The remaining notes are on the crystal's structure and ground state.", "r²SCAN leaves the 4f electron of trivalent Ce at the Fermi level, which can make an insulator a metal. A partly filled 4f shell has several states in r²SCAN, and a calculation can end in one that is up to 0.1 eV per atom above the lowest."], "caution": "The crystal's structure or ground state is in some doubt; see the notes after the results.", "values": {"band_gap_eV": 2.53, "gap_type": "indirect", "valence_top_at": "zone-boundary point k = (0, 0.5, 1)", "conduction_bottom_at": "zone-boundary point k = (0, 0, 1.5)", "least_direct_gap_eV": 2.6, "least_direct_gap_at": "zone-boundary point k = (0, 0.5, 1)", "band_gap_with_spin_orbit_eV": 2.42, "gap_type_with_spin_orbit": "direct, or nearly so", "least_direct_gap_with_spin_orbit_eV": 2.42}, "structure": {"cell": {"a": 8.734, "c": 24.371}, "sites": [["Cs", "9d", 0.5, 0, 0.5], ["Ce", "3a", 0, 0, 0], ["Ac", "9e", 0.5, 0, 0], ["S", "6c", 0, 0, 0.2685], ["S", "18h", 0.1546, 0.8454, 0.0604]], "relaxed_in": "r²SCAN+rVV10", "starting_structure": "a calculated one from the Alexandria database"}, "ground_state": {"method": "r²SCAN+rVV10", "program": "dft", "energy_above_hull_meV_per_atom": 42, "band_gap_eV": 1.49, "band_gap_with_spin_orbit_eV": 1.39, "magnetic_order": "none"}, "notes_on_the_results": {"notes": ["The remaining notes are on the crystal's structure and ground state.", "Its Ce comes out tetravalent, with no moment, which is doubtful in a compound without N, O, F or Cl: in our tests Ce was trivalent in all 30 such compounds that had a gap and a measured structure, though most of their formulas ask for that. So the real crystal, if it exists, may have moments on Ce, and then a narrower gap or none, whatever the method's usual error."]}, "run_times": {"this_property": ["HSE06 single point with band energies (15 atoms, 3×3×3 k-mesh, bands at 4 k-points): 7.8 min on 32 vCPUs (Intel Xeon).", "HSE06 single point (15 atoms, 2×2×2 k-mesh): 49 s on 16 vCPUs (AMD EPYC).", "HSE06+SOC single point (15 atoms, 2×2×2 k-mesh): 7.3 min on 32 vCPUs (Intel Xeon).", "Together these used 8.3 vCPU-hours."]}}